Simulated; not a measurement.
{"formula": "La5IrSb2", "space_group": "Pnma", "property": "Mössbauer parameters", "of": {"nucleus": "193Ir"}, "method": {"name": "r²SCAN+rVV10", "program": "dft", "known_error": "These runs use's own PAW data, which differ from the ground state's."}, "notes": ["Spin–orbit coupling is left out, which can move the gradients at and beside Ir and Sb. In our tests it moved some heavy elements' by next to nothing, and Bi's in Bi₂Se₃ by over half.", "Where the asymmetry is near 1, the signs and Vzz's axis say little."], "structure": {"cell": {"a": 12.885, "b": 9.231, "c": 8.345}, "sites": [["La", "4c", 0.0037, 0.25, 0.0514], ["La", "4c", 0.1997, 0.25, 0.6245], ["La", "4c", 0.2944, 0.25, 0.152], ["La", "8d", 0.0641, 0.5396, 0.3145], ["Ir", "4c", 0.0123, 0.25, 0.4306], ["Sb", "8d", 0.1721, 0.0074, 0.9237]], "relaxed_in": "r²SCAN+rVV10", "starting_structure": "a calculated one from the Alexandria database"}, "values": {"sites": {"Ir": {"isomer_shift_mm_per_s": 3.01, "quadrupole_splitting_mm_per_s": -1.75, "Vzz_1e21_V_per_m2": -9.99, "asymmetry": 0.94, "Vzz_axis": "at 73° to its shortest bond (to La)"}}}, "ground_state": {"method": "r²SCAN+rVV10", "program": "dft", "energy_above_hull_meV_per_atom": 0, "magnetic_order": "none"}, "notes_on_the_results": {"notes": ["The parameters are for atoms at rest. Velocities are for the γ ray of 73 keV. The splitting has the sign of eQVzz, for the ground level's tabulated quadrupole moment Q of +751 mb (Stone, IAEA, INDC(NDS)-0833, 2021).", "By Löwdin's projections in the DFT code, Ir's d orbitals hold 7.97 electrons, and dxy + dx²−y² − (dxz + dyz)/2 − dz² is −0.04, with z along the axis of Vzz. These counts move charge from anions to cations, so they compare only between sites with like neighbours, and to about 0.03 electron. A positive imbalance makes Vzz more positive, but uneven p orbitals, which aren't counted, often outweigh it.", "The isomer shift is against Ir metal, from the density at the nucleus by a straight line that is fitted to the measured shifts of 7 sites. So few sites make the known error itself unsure, and five of them are complex ions, which we calculated in salts of our own choice."]}, "run_times": {"this_property": ["r²SCAN+rVV10 single point with electric field gradients (32 atoms, 96 k-points): 2.1 min on 4 vCPUs (Intel Xeon).", "r²SCAN+rVV10 single point with electric field gradients on a coarser k-mesh as a check (32 atoms, 72 k-points): 4.6 min on 4 vCPUs (Intel Xeon).", "r²SCAN+rVV10 single point (32 atoms, 96 k-points): 89 s on 16 vCPUs (Intel Xeon).", "Together these used 50 vCPU-minutes."]}}